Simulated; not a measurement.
{"material": "amorphous SiO₂/largely crystalline HfO₂ with an oxide layer of 75% Ce and 25% Ta", "family": "dipole layers between amorphous silica and largely crystalline hafnia", "design": {"dopant": "Ce", "codopant": "Ta", "share": 25}, "added_cations_1e14_per_cm2": {"Ce": 5.44, "Ta": 1.81}, "method": "Learned potentials made this structure. NEP89 quenched the two films, and PET-MAD relaxed them, and then, with every mass set to 25 u, melted the middle of the stack at 5000 K, held it at 3200 K for 4.5 ps, cooled it to 1400 K in 9 ps and then to 100 K, and relaxed it. r²SCAN at 500 eV (PAW, Γ point, dipole correction) then relaxed it for up to 12 steps, towards 0.12 eV/Å. Atoms tagged 0 stayed where the potentials put them, and those tagged 2 moved as one body. The undoped stacks' and crystalline oxides' values were calculated beforehand in the DFT code, with the same PAW files. A threshold shift is the vacuum step of a blank, which is the same stack with a layer of HfO₂, less this stack's.", "check_against_measurements": "This method missed its check: for six elements, differences between mean shifts were 0.32 V off, where 0.25 was allowed and predicting no change gives 0.44. That supports a large change's direction, and not its size. The other quantities are unchecked. No measured shift was compared for Ce.", "limits": "There is no silicon channel, gate metal or fixed charge, and the layer was put at the interface by hand. The potentials have no explicit long-range electrostatics. PET-MAD's energies favour large dipoles more than r²SCAN's do, so it probably exaggerates differences between layers. The slab's free faces can set its gap. The melt's height is fixed by an assumed volume for each oxide, which the added thickness mostly repeats.", "note": "This is one small glass. Its step scatters from glass to glass by 0.6 to 1.2 V, depending on the layer, so only the mean of many is a prediction. A state's shares are as the DFT code divides it among the atoms, and another division would give other shares.", "zero_of_the_shifts": "The blank only adds HfO₂ to HfO₂, which should shift nothing, yet its vacuum step lies 0.26 ± 0.05 V from that of the stack with no layer, for an unknown cause. So the zero of these shifts is unsure by about that much, and those from the blank were mostly more negative than the measured ones.", "threshold_shift_of_all_cells_V": {"mean": -0.373, "standard_error": 0.055, "cells": 120, "mean_from_the_stack_with_no_layer": -0.098}, "r2SCAN": {"vacuum_step_hafnia_less_silica_eV": -1.285, "slab_gap_eV": 1.055, "highest_filled_state_shares": {"Si": 0.0, "O": 0.94, "Hf": 0.04, "Ta": 0.0, "Ce": 0.02}, "lowest_empty_state_shares": {"Si": 0.0, "O": 0.04, "Hf": 0.0, "Ta": 0.0, "Ce": 0.96}, "threshold_shift_V": -0.119, "largest_force_left_eV_per_angstrom": 1.086, "dopants": {"Ce": {"effective_coordination_number": 4.9, "oxygen_bond_angstrom": 2.212, "share_of_its_oxygens_on_Si": 0.34, "share_of_its_oxygens_on_Hf": 0.59}, "Ta": {"effective_coordination_number": 5.08, "oxygen_bond_angstrom": 1.945, "share_of_its_oxygens_on_Si": 0.09, "share_of_its_oxygens_on_Hf": 0.82}}, "Si_O_Si_bridges": 43, "oxygens_on_one_Si": 10, "O_O_bonds": 0}, "structure_from_the_learned_potentials": {"cell_angstrom": [10.5, 10.5, 29.0], "elements": "Si O Si O O Si Si O Si O O O O Si O Si O O O O Si O Si O O Si Si Si O O O O Si O O Si O O O Si O O O Si O Si O O O O O O O Si Si O O O O O O O Si Si Si O Si O O Si O O O Hf O O O Hf Hf O Hf O O O O O O O O O O Hf O O O Hf O O O Hf O O O O O Hf O O O Hf O Hf O Hf Hf O Hf O O O O O Hf Hf O Hf Hf O O O Hf O Hf Hf O O Hf O O O Hf O Hf Hf Ta O O O O O O O O O O Ce Ta O O O Ce O Ce Ce O O O Ce Ce", "tags": "0000110001101111111110100001111010101101010011010100110011100000000011001221112122121221222111111121221122212212212212111222111122122112212221111111111111111111111111111", "positions_angstrom": [[4.75, 7.036, 8.375], [2.42, 5.132, 5.629], [0.911, 1.338, 5.894], [9.968, 1.146, 5.125], [8.269, 0.903, 11.794], [7.181, 5.558, 9.048], [4.015, 5.354, 6.006], [6.361, 6.863, 8.585], [9.177, 10.267, 5.558], [10.073, 7.912, 9.361], [5.613, 0.53, 11.524], [8.077, 5.046, 7.727], [9.825, 5.738, 12.062], [4.209, 0.48, 10.696], [2.655, 4.187, 10.236], [2.529, 9.918, 14.523], [0.148, 4.524, 9.717], [4.342, 5.873, 12.165], [4.544, 0.687, 9.113], [2.014, 8.846, 9.219], [1.626, 4.737, 9.112], [4.184, 5.686, 7.615], [2.926, 8.268, 10.441], [8.884, 2.545, 7.84], [4.571, 6.675, 5.218], [6.017, 2.934, 5.982], [1.333, 4.062, 6.222], [7.081, 0.253, 10.887], [1.974, 7.472, 11.472], [4.745, 3.421, 11.696], [3.6, 9.556, 11.119], [9.097, 10.41, 7.198], [9.482, 4.81, 10.79], [2.568, 8.235, 5.238], [4.068, 2.427, 18.232], [8.727, 3.839, 6.866], [0.211, 1.72, 12.184], [7.068, 1.078, 9.456], [7.56, 3.459, 5.777], [5.522, 4.862, 11.616], [10.188, 4.301, 6.229], [3.1, 1.61, 10.976], [1.618, 2.688, 5.388], [0.97, 7.788, 8.59], [1.662, 6.313, 8.727], [9.479, 1.783, 11.157], [4.386, 8.223, 7.314], [8.929, 3.312, 11.05], [6.209, 0.022, 7.233], [9.838, 1.041, 9.716], [0.701, 8.116, 7.056], [10.209, 9.089, 5.037], [8.387, 5.859, 10.112], [1.332, 1.989, 13.343], [6.171, 10.5, 5.603], [0.667, 1.459, 7.493], [6.074, 4.825, 10.017], [2.242, 3.258, 12.738], [4.099, 7.346, 9.797], [5.818, 1.536, 5.142], [7.659, 10.104, 5.028], [1.819, 3.884, 7.744], [4.148, 8.184, 5.692], [5.887, 1.155, 8.343], [1.2, 8.951, 5.752], [4.926, 4.071, 5.589], [9.696, 1.158, 8.084], [5.078, 9.391, 5.102], [6.844, 4.937, 12.547], [3.186, 3.166, 11.395], [1.77, 10.483, 5.763], [5.759, 2.565, 7.552], [6.874, 0.818, 20.269], [4.359, 2.458, 23.548], [0.359, 9.462, 21.96], [4.121, 4.079, 20.156], [9.128, 3.903, 17.376], [5.174, 9.655, 19.713], [7.025, 7.708, 22.445], [1.426, 7.6, 20.216], [4.362, 5.957, 23.547], [3.216, 0.709, 23.97], [10.25, 10.209, 14.996], [5.658, 7.706, 23.918], [4.509, 7.78, 20.136], [0.361, 5.96, 21.959], [5.609, 9.461, 21.961], [6.796, 4.98, 16.976], [0.406, 4.208, 23.914], [8.135, 2.458, 22.156], [8.137, 5.958, 22.154], [5.403, 2.36, 19.875], [7.111, 8.998, 19.146], [5.522, 3.022, 15.744], [1.194, 2.629, 18.05], [1.865, 9.497, 19.484], [7.04, 2.739, 18.362], [4.31, 0.792, 20.402], [8.465, 4.208, 23.967], [0.336, 5.911, 19.722], [5.606, 2.459, 21.961], [3.217, 7.709, 23.969], [8.635, 9.378, 17.2], [9.434, 4.162, 19.963], [0.356, 2.457, 21.957], [9.611, 2.457, 23.544], [3.215, 4.209, 23.972], [6.839, 6.278, 19.173], [5.657, 4.207, 23.917], [9.614, 9.457, 23.548], [9.494, 1.18, 18.965], [9.61, 5.957, 23.545], [0.409, 0.709, 23.917], [2.776, 4.011, 18.552], [1.774, 4.208, 22.444], [2.887, 9.459, 22.157], [7.534, 3.108, 16.216], [5.61, 5.958, 21.96], [4.161, 9.654, 14.754], [1.28, 5.428, 18.038], [1.499, 4.189, 20.275], [8.468, 0.71, 23.972], [4.361, 9.458, 23.546], [7.024, 0.708, 22.446], [4.196, 5.52, 18.08], [7.749, 7.603, 17.773], [4.752, 4.943, 16.26], [5.749, 0.336, 17.862], [2.884, 2.459, 22.159], [2.888, 5.957, 22.158], [7.745, 0.42, 18.373], [5.657, 0.71, 23.919], [1.774, 0.708, 22.442], [5.043, 5.922, 19.931], [1.47, 0.808, 20.318], [8.136, 9.459, 22.164], [1.776, 7.708, 22.443], [8.674, 4.023, 14.813], [8.467, 7.706, 23.971], [0.408, 7.71, 23.916], [7.023, 4.208, 22.443], [8.289, 1.283, 16.475], [8.65, 9.079, 15.086], [0.228, 2.41, 19.841], [5.488, 8.221, 15.084], [9.044, 8.127, 13.29], [1.994, 8.458, 14.14], [6.718, 4.141, 20.351], [0.694, 9.63, 18.009], [5.92, 7.733, 16.816], [9.185, 6.378, 18.654], [4.201, 6.497, 15.065], [2.227, 0.62, 13.451], [2.286, 0.211, 15.96], [3.51, 9.687, 18.46], [8.254, 5.853, 13.898], [7.912, 4.566, 18.82], [8.56, 7.199, 15.825], [0.765, 2.432, 14.802], [6.486, 7.223, 13.917], [0.138, 0.718, 16.735], [2.941, 4.022, 16.382], [0.58, 4.311, 16.088], [2.561, 6.493, 13.358], [0.961, 5.613, 14.587], [7.472, 9.197, 10.726], [6.759, 9.647, 14.98], [9.214, 8.038, 11.233], [4.257, 1.077, 16.631]]}, "structure_after_r2SCAN": {"cell_angstrom": [10.5, 10.5, 29.0], "elements": "Si O Si O O Si Si O Si O O O O Si O Si O O O O Si O Si O O Si Si Si O O O O Si O O Si O O O Si O O O Si O Si O O O O O O O Si Si O O O O O O O Si Si Si O Si O O Si O O O Hf O O O Hf Hf O Hf O O O O O O O O O O Hf O O O Hf O O O Hf O O O O O Hf O O O Hf O Hf O Hf Hf O Hf O O O O O Hf Hf O Hf Hf O O O Hf O Hf Hf O O Hf O O O Hf O Hf Hf Ta O O O O O O O O O O Ce Ta O O O Ce O Ce Ce O O O Ce Ce", "tags": "0000110001101111111110100001111010101101010011010100110011100000000011001221112122121221222111111121221122212212212212111222111122122112212221111111111111111111111111111", "positions_angstrom": [[4.75, 7.036, 8.375], [2.42, 5.132, 5.629], [0.911, 1.338, 5.894], [9.968, 1.146, 5.125], [8.277, 0.897, 11.787], [7.161, 5.513, 9.007], [4.015, 5.354, 6.006], [6.361, 6.863, 8.585], [9.177, 10.267, 5.558], [10.14, 7.935, 9.486], [5.546, 0.747, 11.536], [8.077, 5.046, 7.727], [9.805, 5.684, 12.033], [4.178, 0.581, 10.655], [2.734, 4.328, 10.19], [3.043, 10.065, 14.32], [0.179, 4.52, 9.694], [4.551, 5.959, 12.038], [4.55, 0.654, 9.08], [2.044, 8.86, 9.16], [1.646, 4.771, 9.082], [4.184, 5.686, 7.615], [2.972, 8.35, 10.382], [8.884, 2.545, 7.84], [4.571, 6.675, 5.218], [6.017, 2.934, 5.982], [1.333, 4.062, 6.222], [7.001, 0.397, 10.908], [2.156, 7.489, 11.458], [4.748, 3.455, 11.718], [3.61, 9.646, 11.087], [9.097, 10.41, 7.198], [9.51, 4.759, 10.761], [2.568, 8.235, 5.238], [4.545, 2.466, 17.949], [8.727, 3.839, 6.866], [0.254, 1.649, 12.202], [7.051, 1.181, 9.467], [7.56, 3.459, 5.777], [5.634, 4.824, 11.596], [10.188, 4.301, 6.229], [3.064, 1.732, 10.789], [1.618, 2.688, 5.388], [0.97, 7.788, 8.59], [1.677, 6.332, 8.692], [9.525, 1.728, 11.161], [4.386, 8.223, 7.314], [8.993, 3.257, 11.026], [6.209, 0.022, 7.233], [9.85, 1.012, 9.711], [0.701, 8.116, 7.056], [10.209, 9.089, 5.037], [8.373, 5.772, 10.076], [1.494, 1.958, 13.217], [6.171, 10.5, 5.603], [0.667, 1.459, 7.493], [6.1, 4.745, 9.977], [2.241, 3.308, 12.611], [4.16, 7.423, 9.788], [5.818, 1.536, 5.142], [7.659, 10.104, 5.028], [1.819, 3.884, 7.744], [4.148, 8.184, 5.692], [5.887, 1.155, 8.343], [1.2, 8.951, 5.752], [4.926, 4.071, 5.589], [9.696, 1.158, 8.084], [5.078, 9.391, 5.102], [6.9, 4.872, 12.584], [3.211, 3.25, 11.3], [1.77, 10.483, 5.763], [5.759, 2.565, 7.552], [7.523, 0.955, 19.968], [5.018, 2.58, 23.241], [1.018, 9.584, 21.653], [4.742, 4.182, 19.814], [9.583, 4.138, 16.99], [5.828, 9.725, 19.455], [7.684, 7.83, 22.138], [2.112, 7.702, 19.926], [5.02, 6.079, 23.24], [3.875, 0.831, 23.663], [10.84, 10.318, 14.726], [6.317, 7.829, 23.61], [5.268, 7.81, 19.799], [1.02, 6.082, 21.652], [6.268, 9.583, 21.654], [7.29, 5.204, 15.873], [1.065, 4.33, 23.607], [8.794, 2.58, 21.849], [8.796, 6.081, 21.847], [5.977, 2.443, 19.558], [7.764, 9.041, 18.858], [5.956, 2.926, 15.528], [1.723, 2.774, 17.725], [2.521, 9.593, 19.211], [7.488, 3.132, 17.983], [4.94, 0.876, 20.119], [9.124, 4.33, 23.66], [0.997, 6.049, 19.451], [6.265, 2.582, 21.654], [3.876, 7.831, 23.662], [9.278, 9.5, 16.863], [10.094, 4.264, 19.688], [1.015, 2.579, 21.65], [10.269, 2.579, 23.237], [3.873, 4.331, 23.665], [7.395, 6.217, 18.452], [6.315, 4.329, 23.61], [10.272, 9.579, 23.241], [10.082, 1.322, 18.724], [10.269, 6.079, 23.238], [1.068, 0.831, 23.61], [3.382, 4.126, 18.209], [2.433, 4.331, 22.137], [3.546, 9.581, 21.85], [7.98, 3.141, 15.901], [6.268, 6.08, 21.653], [4.717, 9.856, 14.402], [1.885, 5.559, 17.749], [2.148, 4.297, 19.957], [9.126, 0.832, 23.665], [5.02, 9.581, 23.239], [7.683, 0.83, 22.139], [4.871, 5.532, 17.681], [8.401, 7.723, 17.39], [5.256, 5.063, 15.794], [6.397, 0.533, 17.698], [3.543, 2.581, 21.852], [3.547, 6.079, 21.85], [8.39, 0.438, 18.122], [6.316, 0.832, 23.612], [2.432, 0.83, 22.135], [5.752, 5.94, 19.564], [2.123, 0.932, 19.996], [8.795, 9.581, 21.857], [2.434, 7.83, 22.136], [9.198, 3.796, 14.396], [9.126, 7.828, 23.664], [1.067, 7.832, 23.609], [7.682, 4.33, 22.136], [8.849, 1.41, 16.304], [9.269, 9.18, 14.68], [0.888, 2.499, 19.569], [6.089, 8.443, 14.644], [9.658, 8.412, 12.878], [2.528, 8.58, 14.099], [7.347, 4.332, 20.074], [1.324, 9.699, 17.774], [6.609, 8.045, 16.373], [9.806, 6.529, 18.451], [4.796, 6.747, 14.746], [2.548, 0.705, 13.25], [2.896, 0.349, 15.766], [4.17, 9.748, 18.186], [8.462, 5.72, 13.918], [8.623, 4.679, 18.569], [9.189, 7.316, 15.495], [1.112, 2.391, 14.743], [7.088, 7.53, 13.356], [0.678, 0.792, 16.508], [3.405, 4.174, 15.98], [1.104, 4.384, 15.853], [2.853, 6.613, 13.233], [1.257, 5.736, 14.4], [7.172, 9.304, 10.68], [7.389, 9.849, 14.563], [8.729, 7.919, 11.095], [4.897, 1.136, 16.353]]}, "run_times": ["melt and quench of 2 cells with the learned potential PET-MAD, 64 runs (169 atoms): 2,068 to 5,326 s each on 4 vCPUs (AMD EPYC, Intel Xeon).", "r²SCAN relaxation, 127 runs (169 atoms): 461 to 5,617 s each on 16 vCPUs (AMD EPYC, Intel Xeon).", "HSE06 single point, 4 runs (169 atoms): 771 to 1,297 s each on 16 vCPUs (AMD EPYC, Intel Xeon)."]}